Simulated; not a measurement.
{"material": "amorphous SiO₂/largely crystalline HfO₂ with an oxide layer of 75% Ca and 25% Nb", "family": "dipole layers between amorphous silica and largely crystalline hafnia", "design": {"dopant": "Nb", "codopant": "Ca", "share": 75}, "added_cations_1e14_per_cm2": {"Ca": 5.44, "Nb": 1.81}, "method": "Learned potentials made this structure. NEP89 quenched the two films, and PET-MAD relaxed them, and then, with every mass set to 25 u, melted the middle of the stack at 5000 K, held it at 3200 K for 4.5 ps, cooled it to 1400 K in 9 ps and then to 100 K, and relaxed it. r²SCAN at 500 eV (PAW, Γ point, dipole correction) then relaxed it for up to 12 steps, towards 0.12 eV/Å. Atoms tagged 0 stayed where the potentials put them, and those tagged 2 moved as one body. The undoped stacks' and crystalline oxides' values were calculated beforehand in the DFT code, with the same PAW files. A threshold shift is the vacuum step of a blank, which is the same stack with a layer of HfO₂, less this stack's.", "check_against_measurements": "This method missed its check: for six elements, differences between mean shifts were 0.32 V off, where 0.25 was allowed and predicting no change gives 0.44. That supports a large change's direction, and not its size. The other quantities are unchecked. No measured shift was compared for Ca. No measured shift was compared for Nb.", "limits": "There is no silicon channel, gate metal or fixed charge, and the layer was put at the interface by hand. The potentials have no explicit long-range electrostatics. PET-MAD's energies favour large dipoles more than r²SCAN's do, so it probably exaggerates differences between layers. The slab's free faces can set its gap. The melt's height is fixed by an assumed volume for each oxide, which the added thickness mostly repeats.", "note": "This is one small glass. Its step scatters from glass to glass by 0.6 to 1.2 V, depending on the layer, so only the mean of many is a prediction. A state's shares are as the DFT code divides it among the atoms, and another division would give other shares.", "zero_of_the_shifts": "The blank only adds HfO₂ to HfO₂, which should shift nothing, yet its vacuum step lies 0.26 ± 0.05 V from that of the stack with no layer, for an unknown cause. So the zero of these shifts is unsure by about that much, and those from the blank were mostly more negative than the measured ones.", "threshold_shift_of_all_cells_V": {"mean": -0.777, "standard_error": 0.077, "cells": 128, "mean_from_the_stack_with_no_layer": -0.513}, "r2SCAN": {"vacuum_step_hafnia_less_silica_eV": -0.619, "slab_gap_eV": 3.834, "highest_filled_state_shares": {"O": 0.95, "Si": 0.0, "Hf": 0.04, "Nb": 0.0, "Ca": 0.0}, "lowest_empty_state_shares": {"O": 0.39, "Si": 0.0, "Hf": 0.08, "Nb": 0.47, "Ca": 0.05}, "threshold_shift_V": -0.436, "largest_force_left_eV_per_angstrom": 0.065, "dopants": {"Ca": {"effective_coordination_number": 4.81, "oxygen_bond_angstrom": 2.32, "share_of_its_oxygens_on_Si": 0.31, "share_of_its_oxygens_on_Hf": 0.62}, "Nb": {"effective_coordination_number": 4.37, "oxygen_bond_angstrom": 1.902, "share_of_its_oxygens_on_Si": 0.0, "share_of_its_oxygens_on_Hf": 0.7}}, "Si_O_Si_bridges": 47, "oxygens_on_one_Si": 3, "O_O_bonds": 0}, "structure_from_the_learned_potentials": {"cell_angstrom": [10.5, 10.5, 29.0], "elements": "O Si O O O Si Si Si Si O O Si O O Si O O Si O O O Si O O O O O Si Si Si O O O O O Si O Si O Si O O O Si Si O O O Si Si O O Si O Si O O O O O O Si O O Si O O O O O O Si Hf O O Hf O Hf O Hf O O Hf O Hf O O O O O Hf Hf Hf O O Hf O O O Hf O Hf O Hf O O O O Hf Hf Hf Hf O Hf O O O Hf O O O O O Hf O Hf O O O O Hf O O O O Hf O O O O O Hf O O O Nb O Ca O O O Ca Ca Ca Ca O O Nb O Ca O O O", "tags": "0001011010000111101011011110001101000101110000011001111010000110010101112222112111222211111122212211222211112211122221122121221111122111212222111111111111111111111", "positions_angstrom": [[9.705, 2.914, 5.444], [5.353, 4.503, 6.855], [2.316, 9.972, 5.969], [5.003, 4.257, 10.886], [0.91, 6.389, 7.784], [8.786, 4.331, 10.721], [5.242, 0.107, 11.852], [0.956, 6.766, 6.185], [2.851, 7.194, 11.587], [6.154, 0.969, 8.05], [7.594, 1.298, 5.882], [10.492, 2.656, 8.594], [0.578, 3.699, 7.499], [7.828, 8.316, 10.742], [4.484, 2.732, 10.984], [1.907, 7.268, 10.246], [2.23, 10.14, 10.43], [9.18, 1.547, 6.22], [5.279, 10.148, 10.3], [6.654, 5.392, 6.475], [0.021, 3.367, 14.559], [2.31, 9.862, 12.045], [1.204, 1.643, 8.972], [1.084, 0.152, 12.749], [7.261, 3.762, 10.785], [5.327, 1.736, 11.96], [0.917, 3.852, 12.238], [7.882, 5.614, 7.481], [3.874, 9.891, 6.505], [2.011, 6.292, 8.97], [7.355, 7.568, 13.348], [6.429, 6.205, 10.18], [5.508, 2.968, 6.338], [2.62, 5.623, 12.118], [10.183, 0.298, 5.871], [0.75, 9.684, 6.434], [4.953, 0.424, 5.803], [7.839, 6.972, 9.826], [9.308, 1.839, 7.819], [2.115, 4.304, 11.256], [10.213, 0.082, 10.482], [2.978, 2.962, 11.503], [0.666, 5.363, 5.362], [6.073, 1.426, 6.485], [3.725, 6.947, 6.668], [9.153, 5.271, 6.636], [5.13, 4.514, 8.476], [1.981, 4.791, 9.711], [10.111, 3.244, 12.993], [10.303, 4.247, 6.177], [4.221, 5.457, 6.21], [9.885, 3.396, 9.926], [0.995, 0.085, 9.435], [9.035, 9.656, 12.67], [6.248, 4.598, 9.712], [3.804, 10.355, 8.069], [9.612, 1.738, 12.61], [2.442, 7.147, 5.732], [4.506, 8.368, 6.43], [0.769, 9.697, 8.067], [0.193, 8.203, 5.968], [7.681, 8.767, 12.335], [1.164, 1.006, 17.775], [7.91, 7.113, 8.131], [4.909, 0.551, 9.019], [2.086, 8.325, 12.479], [7.689, 4.542, 8.702], [4.36, 1.974, 9.569], [3.37, 6.848, 8.264], [3.799, 10.292, 12.617], [9.002, 5.949, 10.403], [10.079, 0.261, 12.106], [0.805, 6.517, 23.199], [0.796, 2.515, 21.631], [0.805, 5.04, 21.815], [4.303, 1.263, 23.212], [9.521, 8.902, 20.021], [9.552, 10.324, 17.814], [2.554, 5.367, 23.632], [0.888, 2.309, 16.2], [2.376, 9.314, 16.216], [6.484, 9.91, 12.584], [6.052, 3.926, 22.105], [6.055, 0.115, 23.638], [0.801, 1.26, 23.211], [7.801, 10.294, 21.817], [6.229, 9.79, 16.089], [9.616, 1.091, 19.409], [2.592, 3.683, 19.746], [0.624, 3.495, 17.871], [6.077, 4.984, 18.355], [4.336, 2.212, 19.448], [7.803, 6.516, 23.202], [4.299, 7.764, 21.624], [0.803, 10.295, 21.81], [0.778, 2.275, 19.524], [2.552, 2.557, 23.586], [7.798, 2.517, 21.626], [5.44, 1.917, 15.243], [6.058, 10.106, 18.189], [6.055, 7.806, 23.579], [7.802, 1.265, 23.21], [4.304, 10.291, 21.823], [2.553, 3.925, 22.11], [9.539, 3.546, 19.988], [2.704, 1.791, 15.356], [2.592, 8.904, 19.991], [9.789, 8.708, 16.051], [6.052, 9.178, 22.107], [9.552, 9.181, 22.096], [2.646, 10.107, 18.343], [2.504, 4.994, 18.159], [6.077, 6.381, 19.802], [4.303, 6.511, 23.207], [2.546, 7.809, 23.577], [9.545, 2.561, 23.588], [7.798, 7.766, 21.617], [0.682, 7.558, 19.574], [0.762, 9.026, 18.17], [9.554, 5.372, 23.629], [4.302, 5.04, 21.816], [7.582, 3.613, 17.939], [9.553, 7.812, 23.567], [4.279, 7.458, 19.537], [4.299, 2.513, 21.626], [2.551, 9.177, 22.102], [4.274, 0.818, 17.798], [6.036, 1.137, 19.666], [2.333, 4.128, 16.265], [4.27, 5.995, 17.961], [7.848, 7.584, 19.49], [9.554, 0.117, 23.627], [6.053, 5.365, 23.63], [9.535, 6.425, 19.549], [2.441, 6.402, 19.686], [7.822, 2.289, 19.434], [2.548, 0.115, 23.63], [9.744, 1.086, 16.155], [7.802, 5.044, 21.814], [0.805, 7.766, 21.613], [6.05, 2.558, 23.581], [9.551, 3.928, 22.111], [5.96, 3.673, 19.956], [1.014, 6.467, 17.564], [6.099, 8.909, 19.922], [4.121, 3.098, 15.741], [4.321, 8.814, 18.073], [4.19, 10.394, 15.281], [4.536, 3.505, 17.67], [1.309, 6.944, 14.823], [2.613, 1.126, 19.791], [7.59, 7.965, 15.864], [1.969, 4.983, 14.251], [9.396, 4.932, 17.997], [5.75, 5.959, 12.468], [4.396, 7.434, 11.672], [7.922, 8.948, 17.982], [1.004, 8.005, 16.234], [7.469, 6.315, 17.613], [7.507, 1.157, 15.565], [9.016, 4.252, 12.378], [7.686, 0.917, 17.802], [4.327, 4.412, 14.491]]}, "structure_after_r2SCAN": {"cell_angstrom": [10.5, 10.5, 29.0], "elements": "O Si O O O Si Si Si Si O O Si O O Si O O Si O O O Si O O O O O Si Si Si O O O O O Si O Si O Si O O O Si Si O O O Si Si O O Si O Si O O O O O O Si O O Si O O O O O O Si Hf O O Hf O Hf O Hf O O Hf O Hf O O O O O Hf Hf Hf O O Hf O O O Hf O Hf O Hf O O O O Hf Hf Hf Hf O Hf O O O Hf O O O O O Hf O Hf O O O O Hf O O O O Hf O O O O O Hf O O O Nb O Ca O O O Ca Ca Ca Ca O O Nb O Ca O O O", "tags": "0001011010000111101011011110001101000101110000011001111010000110010101112222112111222211111122212211222211112211122221122121221111122111212222111111111111111111111", "positions_angstrom": [[9.705, 2.914, 5.444], [5.353, 4.503, 6.855], [2.316, 9.972, 5.969], [4.973, 4.256, 10.88], [0.91, 6.389, 7.784], [8.726, 4.323, 10.64], [5.228, 0.109, 11.833], [0.956, 6.766, 6.185], [2.833, 7.207, 11.558], [6.154, 0.969, 8.05], [7.594, 1.298, 5.882], [10.492, 2.656, 8.594], [0.578, 3.699, 7.499], [7.801, 8.343, 10.691], [4.461, 2.729, 10.977], [1.877, 7.276, 10.228], [2.229, 10.141, 10.407], [9.18, 1.547, 6.22], [5.277, 10.141, 10.288], [6.654, 5.392, 6.475], [-0.053, 3.417, 14.439], [2.288, 9.865, 12.019], [1.204, 1.643, 8.972], [1.055, 0.152, 12.712], [7.222, 3.684, 10.72], [5.31, 1.734, 11.942], [0.86, 3.88, 12.132], [7.882, 5.614, 7.481], [3.874, 9.891, 6.505], [2.011, 6.292, 8.97], [7.306, 7.548, 13.254], [6.42, 6.189, 10.189], [5.508, 2.968, 6.338], [2.619, 5.625, 12.06], [10.183, 0.298, 5.871], [0.75, 9.684, 6.434], [4.953, 0.424, 5.803], [7.817, 6.977, 9.818], [9.308, 1.839, 7.819], [2.109, 4.304, 11.211], [10.196, 0.06, 10.445], [2.953, 2.957, 11.491], [0.666, 5.363, 5.362], [6.073, 1.426, 6.485], [3.725, 6.947, 6.668], [9.153, 5.271, 6.636], [5.13, 4.514, 8.476], [2.0, 4.785, 9.667], [10.053, 3.256, 12.883], [10.303, 4.247, 6.177], [4.221, 5.457, 6.21], [9.867, 3.396, 9.9], [0.99, 0.084, 9.426], [9.009, 9.649, 12.634], [6.22, 4.59, 9.716], [3.804, 10.355, 8.069], [9.58, 1.737, 12.518], [2.442, 7.147, 5.732], [4.506, 8.368, 6.43], [0.769, 9.697, 8.067], [0.193, 8.203, 5.968], [7.652, 8.77, 12.281], [1.119, 0.958, 17.497], [7.91, 7.113, 8.131], [4.909, 0.551, 9.019], [2.072, 8.333, 12.454], [7.689, 4.542, 8.702], [4.347, 1.97, 9.562], [3.37, 6.848, 8.264], [3.78, 10.295, 12.578], [8.975, 5.948, 10.382], [10.053, 0.248, 12.064], [0.724, 6.416, 22.898], [0.716, 2.414, 21.33], [0.724, 4.939, 21.514], [4.222, 1.162, 22.91], [9.437, 8.811, 19.719], [9.454, 10.265, 17.513], [2.474, 5.265, 23.33], [0.859, 2.254, 15.958], [2.272, 9.244, 15.903], [6.48, 9.928, 12.561], [5.972, 3.825, 21.804], [5.974, 0.014, 23.336], [0.72, 1.159, 22.91], [7.72, 10.192, 21.516], [6.165, 9.748, 15.822], [9.548, 1.018, 19.117], [2.529, 3.593, 19.463], [0.581, 3.457, 17.604], [6.002, 4.906, 18.077], [4.264, 2.127, 19.158], [7.722, 6.415, 22.9], [4.219, 7.663, 21.322], [0.722, 10.194, 21.508], [0.705, 2.199, 19.24], [2.471, 2.456, 23.284], [7.717, 2.415, 21.324], [5.399, 1.906, 14.981], [5.987, 10.04, 17.909], [5.975, 7.705, 23.278], [7.721, 1.164, 22.908], [4.223, 10.19, 21.521], [2.472, 3.823, 21.808], [9.461, 3.466, 19.68], [2.664, 1.792, 15.058], [2.517, 8.809, 19.687], [9.662, 8.746, 15.805], [5.972, 9.077, 21.806], [9.471, 9.08, 21.794], [2.564, 10.031, 18.069], [2.414, 4.939, 17.916], [6.006, 6.292, 19.521], [4.223, 6.41, 22.905], [2.466, 7.708, 23.275], [9.464, 2.459, 23.286], [7.718, 7.665, 21.315], [0.591, 7.488, 19.271], [0.677, 8.982, 17.886], [9.473, 5.27, 23.328], [4.221, 4.939, 21.515], [7.509, 3.545, 17.646], [9.472, 7.71, 23.265], [4.209, 7.387, 19.238], [4.219, 2.411, 21.325], [2.471, 9.076, 21.8], [4.188, 0.747, 17.492], [5.962, 1.054, 19.367], [2.31, 4.089, 16.016], [4.187, 5.917, 17.695], [7.768, 7.492, 19.201], [9.473, 0.015, 23.326], [5.972, 5.264, 23.328], [9.456, 6.342, 19.226], [2.348, 6.322, 19.412], [7.754, 2.218, 19.136], [2.468, 0.013, 23.329], [9.69, 1.068, 15.881], [7.722, 4.942, 21.513], [0.724, 7.664, 21.311], [5.969, 2.456, 23.279], [9.47, 3.827, 21.809], [5.888, 3.585, 19.66], [0.944, 6.435, 17.259], [5.996, 8.814, 19.621], [4.085, 3.093, 15.461], [4.241, 8.741, 17.76], [4.12, 10.375, 15.117], [4.501, 3.424, 17.385], [0.975, 6.926, 14.511], [2.549, 1.031, 19.514], [7.496, 7.9, 15.64], [1.828, 5.01, 14.117], [9.317, 4.857, 17.665], [5.637, 5.92, 12.496], [4.376, 7.458, 11.648], [7.829, 8.885, 17.718], [0.864, 7.99, 15.946], [7.384, 6.248, 17.324], [7.454, 1.086, 15.248], [8.943, 4.247, 12.3], [7.614, 0.858, 17.5], [4.355, 4.474, 14.277]]}, "run_times": ["melt and quench of 2 cells with the learned potential PET-MAD, 64 runs (163 atoms): 3,437 to 7,328 s each on 4 vCPUs (AMD EPYC).", "r²SCAN relaxation, 128 runs (163 atoms): 124 to 927 s each on 16 vCPUs (AMD EPYC, Intel Xeon).", "HSE06 single point, 4 runs (163 atoms): 582 to 1,084 s each on 16 vCPUs (AMD EPYC, Intel Xeon)."]}